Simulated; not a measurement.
{"formula": "PuTiBr6", "space_group": "C2/m", "property": "magnetic ground state among collinear orders", "method": {"name": "r²SCAN+U+rVV10 (U = 1.4 eV on Ti)", "program": "dft", "known_error": "On oxides and halides with a U in our tests, it told rightly whether a magnet has a net moment or is an antiferromagnet in 158 of 184, missed measured ordered moments by 0.3 μB on average, and gave an order to 10 of 11 that really have none."}, "notes": ["The moments are spins alone, and a site's is that within a sphere whose radius is about 0.4 of its atom's shortest bond.", "A label such as Br1 counts that element's sites, in the structure's order.", "The values with spin–orbit coupling rest on a further run, with no atom moved and the spins started along c. All the others leave it out. A small change in an actinide's spin doesn't show that the coupling matters little.", "A partly filled 5f shell has several states in r²SCAN, and a calculation can end in one that is up to 0.1 eV per atom above the lowest, with another gap and another ranking of the magnetic orders.", "The moments on plutonium are the spins alone, without the orbital moment, which opposes the spin and is usually as large or larger. The real moments on plutonium, and their order, may be quite different, or they may vanish. With five 5f electrons plutonium's real moment is about 1 μB at most, and with six it is zero, so a larger spin here doesn't mean a larger real moment.", "r²SCAN puts the filled 5f levels of plutonium too high and the empty ones too low, so the real gap may be much wider than r²SCAN's, as it was by 1.5 to 2 eV in our tests of three dioxides.", "With spin–orbit coupling a gap in r²SCAN+U+rVV10 is usually too narrow, so it needn't be nearer the real one than the gap without."], "caution": "Some of these results are doubtful; see the notes after them.", "structure": {"cell": {"a": 6.776, "b": 11.543, "c": 6.713, "beta": 107.46}, "sites": [["Pu", "2a", 0, 0, 0], ["Ti", "2d", 0, 0.5, 0.5], ["Br", "4i", 0.255, 0, 0.7269], ["Br", "8j", 0.2207, 0.3383, 0.7366]], "relaxed_in": "r²SCAN+U+rVV10 (U = 1.4 eV on Ti)", "starting_structure": "a calculated one from the Alexandria database"}, "values": {"magnetic_order": "ferromagnetic", "kind_of_order_is_decided_in_this_method": false, "net_moment_μB_per_formula_unit": 6.0, "magnetisation_T": 0.28, "site_moments_μB": {"Pu": 4.82, "Ti": 0.89, "Br1": -0.03}, "with_spin_orbit": {"sizes_of_spin_moments_μB": {"Pu": 4.65, "Ti": 0.9}, "net_spin_moment_μB_per_formula_unit": 5.86}, "without_it_on_the_same_k_points": {"sizes_of_spin_moments_μB": {"Pu": 4.82, "Ti": 0.89}, "net_spin_moment_μB_per_formula_unit": 6.0}, "list_of_orders": [{"order": "parallel spins", "energy_meV_per_magnetic_atom": 0}, {"order": "spins opposed in none of the Pu–Ti pairs at 3.99 Å, none at 5.44 Å, all at 6.68 Å and all of the Pu–Pu pairs at 6.69 Å", "energy_meV_per_magnetic_atom": 0.1}, {"order": "spins opposed in half of the Pu–Ti pairs at 3.99 Å, none at 5.44 Å, 1/4 at 6.68 Å and 1/4 of the Pu–Pu pairs at 6.69 Å", "energy_meV_per_magnetic_atom": 3.5}, {"order": "spins opposed in none of the Pu–Ti pairs at 3.99 Å, all at 5.44 Å, half at 6.68 Å and half of the Pu–Pu pairs at 6.69 Å", "energy_meV_per_magnetic_atom": 4.7}, {"order": "Pu opposed to Ti (spins opposed in all of the Pu–Ti pairs at 3.99 Å, all at 5.44 Å, all at 6.68 Å and none of the Pu–Pu pairs at 6.69 Å)", "energy_meV_per_magnetic_atom": 41}]}, "ground_state": {"method": "r²SCAN+U+rVV10", "program": "dft", "energy_above_hull_meV_per_atom": 65}, "notes_on_the_results": {"notes": ["By their coarse meshes of k-points, the list's energies can be several meV off.", "The magnetic order is undecided, since the lowest states are too close to rank with confidence. One of them has opposed spins and no net moment, and the values are for another. The pairs that Br bridges at over 140° are Pu–Br–Ti at 5.44 Å (177°).", "This is the lowest state found from 15 collinear starts. The list's distances and energies, per Pu or Ti atom, are from rougher runs with fewer k-points, on the structure relaxed from parallel spins. With the full k-points, and relaxed only where that promised a gain, the best other state lies 0.1 meV per Pu or Ti atom higher. The list leaves out further states, from +5.6 up.", "The electrons with a U may settle in several states, and this is the lowest that a search found in this cell."]}}